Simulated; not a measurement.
{"formula": "TiAl3", "space_group": "I4/mmm", "property": "relaxed structure and ground state", "method": {"name": "LDA", "program": "dft", "in_general": "The crystal is relaxed with density functional theory in a plane-wave PAW code, using LDA, the local density approximation, with spin. DFT starts from a learned potential's guess (PET-MAD or PET-OMat) where that lies near the starting structure, and from the starting structure too where the guess goes far. A few collinear magnetic orders are tried wherever a moment survives, and the relaxation keeps the starting symmetry unless such an order lowers it. All this is at 0 K, for perfectly ordered crystals, without zero-point energy, spin–orbit coupling, a Hubbard U or long-range dispersion forces.", "caveats": ["Its PAW files were made for PBE, and in tests two programs' LDA formation energies typically differed by 0.01 eV per atom, and by 0.02 in oxides."]}, "structure": {"cell": {"a": 3.779, "c": 8.484}, "sites": [["Ti", "2a", 0, 0, 0], ["Al", "2b", 0, 0, 0.5], ["Al", "4d", 0, 0.5, 0.25]], "relaxed_in": "LDA", "starting_structure": "a calculated one from the Materials Project", "before_relaxation": {"space_group": "I4/mmm", "cell": {"a": 3.822, "c": 8.561}, "sites": [["Ti", "2a", 0, 0, 0], ["Al", "2b", 0, 0, 0.5], ["Al", "4d", 0, 0.5, 0.25]]}}, "values": {"volume_Å3_per_atom": 15.15, "density_g_per_cm3": 3.53, "formation_energy_eV_per_atom": -0.412, "band_gap_eV": 0.0, "magnetic_order": "none"}, "notes_on_the_results": {"notes": ["Relaxed TiAl₃: space group I4/mmm, 4 atoms in the primitive cell, 15.15 Å³ per atom, 3.53 g/cm³", "Neighbours: Ti has 12 Al (4 at 2.67 and 8 at 2.84 Å) [cuboctahedron]. Al1 has 4 Ti at 2.67 Å and 8 Al at 2.84 Å [cuboctahedron]. Al2 has 8 Al (4 at 2.67 and 4 at 2.84 Å) and 4 Ti at 2.84 Å [cuboctahedron]. The shortest Ti–Ti distance is 3.78 Å.", "Formation energy: −0.412 eV per atom, from ω-Ti (space group P6/mmm; LDA puts this form 24 meV per atom lower than hcp Ti) and fcc Al (space group Fm-3m).", "Magnetism: no moments. No lower state came from starting with parallel or opposed spins.", "Band gap (LDA): none, so it is a metal. The density of states at the Fermi level, averaged over about 0.1 eV, is 0.42 per eV per atom."]}, "run_times": {"this_calculation": ["LDA single point, 7 runs: from 3 s (4 atoms, 147 k-points, spin-polarised) to 6 s (8 atoms, 300 k-points, spin-polarised, light settings) on 4 vCPUs (AMD EPYC), summing to 30 s.", "LDA relaxation (4 atoms, 600 k-points, 5 steps): 4 s on 4 vCPUs (AMD EPYC).", "LDA relaxation (4 atoms, 3,888 k-points, 5 steps): 5 s on 16 vCPUs (AMD EPYC).", "LDA single point with band energies (4 atoms, 864 k-points, bands at 301 k-points): 5 s on 4 vCPUs (AMD EPYC).", "Together these used 3.9 vCPU-minutes."]}}